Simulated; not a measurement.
{"formula": "CaZrO3", "space_group": "Pnma", "property": "the elastic constants, and the bulk, shear and Young's moduli", "method": {"name": "small strains, starting from the crystal as relaxed in r²SCAN+rVV10", "program": "our DFT code", "run_in": "r²SCAN+rVV10", "as_run": ["Our DFT code strained the relaxed crystal, in r²SCAN+rVV10."], "in_general": "The cell is strained slightly along each independent direction, its atoms are relaxed, and the elastic constants are read from the stresses, in the ground state's own method and magnetic order. The moduli are Hill's means for a dense polycrystal at 0 K. They say how a perfect crystal gives at first, and nothing of when it yields or breaks. Our DFT code, VASP or ABINIT gives the forces and stresses, and our own scripts fit the constants to them. Outside our DFT code they also relax the atoms, and they correct VASP's stress for its cutoff."}, "notes": ["Our DFT code strained the relaxed crystal, in r²SCAN+rVV10."], "values": {"bulk_modulus_in_GPa": 167, "shear_modulus_in_GPa": 94, "Young's_modulus_in_GPa": 238}, "structure": {"cell": {"a": 5.758, "b": 7.99, "c": 5.563}, "sites": [["Ca", "4c", 0.0523, 0.25, 0.4862], ["Zr", "4a", 0, 0, 0], ["O", "4c", 0.4579, 0.25, 0.6087], ["O", "8d", 0.1995, 0.5576, 0.6967]], "relaxed_in": "r²SCAN+rVV10", "starting_structure": "a measured one from the Crystallography Open Database"}, "notes_on_the_results": {"notes": ["Elastic constants in GPa (atoms relaxed under strains of about 1%, x along a and y in the plane of a and b): C₁₁ = 317, C₁₂ = 93.4, C₁₃ = 122, C₂₂ = 298, C₂₃ = 92.8, C₃₃ = 271, C₄₄ = 85.1, C₅₅ = 98.9, C₆₆ = 97.7.", "A polycrystal, by Hill's mean: bulk modulus 167 GPa, shear modulus 94.3 GPa, Young's modulus 238 GPa, Poisson's ratio 0.26."]}, "run_times": {"this_calculation": ["Our DFT code, r²SCAN+rVV10 relaxation in a fixed cell for the elastic constants, 2 runs (20 atoms, 72 k-points, 4 steps): 13 to 20 s each on 16 vCPUs (AMD EPYC).", "Our DFT code, r²SCAN+rVV10 relaxation in a fixed cell for the elastic constants, 5 runs (20 atoms, 72 k-points): from 19 s (3 steps) to 30 s (4 steps) on 4 vCPUs, summing to 1.9 min.", "Together these used 16 vCPU-minutes."]}}